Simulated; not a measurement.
{"formula": "NbCo4Cu", "space_group": "F-43m", "property": "relaxed structure and formation energy", "method": {"name": "r²SCAN", "program": "dft", "known_error": "On magnetic metals in our tests, it missed measured formation enthalpies by 0.08 eV per atom and volumes by 2% on average. Its competing phases and elements may have used any of our builds. Put on one zero, their energies agreed within 0.13 meV per atom in nine of ten, but about one magnetic run in fifty ended in another state."}, "notes": ["A learned potential took the relaxation's first steps, and DFT finished it. No distortion of lower symmetry was looked for, except any that an order of spins or orbitals brings, so the crystal may be unstable against one.", "The hull is built from a list of measured and predicted phases of these elements, in the same method. Most of those were relaxed by a learned potential and then loosely by DFT, which in a few left the potential's cell as it was.", "In our tests the cohesive energies of 22 transition metals missed by 0.4 eV per atom on average, and a compound carries its elements' errors in proportion.", "The states at the Fermi level are averaged over about 0.1 eV.", "The formation energy is relative to bcc Nb, ferromagnetic fcc Co (lower in r²SCAN than its usual form) and fcc Cu.", "Our list of phases has no other structure of this formula, so none was compared.", "r²SCAN puts the magnetic metals Cr, Fe and Co too low in energy beside many of their compounds, so one that has been made can seem unstable, most of all where that element is among its competing phases. In our tests, the formation energies of CoSb, Co₂P, Zr₂Co, HfCo₂, FeGe, FeSi and Cr₃Si lay about 0.1 to 0.2 eV per atom above measured ones, but those of Pt's alloys with Cr or Fe (CrPt₃, FePt, FePt₃ and Fe₃Pt) lay about as far below.", "r²SCAN can give a metal moments that are too large, or that the real one lacks, and can choose the wrong order."], "values": {"formation_energy_eV_per_atom": 0.019, "energy_above_hull_meV_per_atom": 62, "cohesive_energy_eV_per_atom": 4.85, "band_gap_eV": 0.0, "states_at_fermi_level_per_eV_per_atom": 1.06, "unenhanced_sommerfeld_coefficient_mJ_per_K2_per_mol_of_atoms": 2.5, "density_g_per_cm3": 8.93, "volume_Å3_per_atom": 12.16, "magnetic_order": "ferrimagnetic", "kind_of_order_is_decided_in_this_method": true, "net_moment_μB_per_formula_unit": 5.65, "dimensions_of_bonding": 3, "is_polar": false, "nearest_neighbours_Å": {"Co–Co": 2.34, "Co–Cu": 2.75, "Nb–Co": 2.75}, "neighbours": {"Nb": "12 Co at 2.75 Å and 4 Cu at 2.87 Å", "Co": "6 Co (3 at 2.34 and 3 at 2.35 Å), 3 Nb at 2.75 Å and 3 Cu at 2.75 Å [icosahedron]", "Cu": "12 Co at 2.75 Å and 4 Nb at 2.87 Å"}, "lowest_mixture_of_other_formulas": [{"formula": "Co", "share_of_atoms": 0.5}, {"formula": "NbCo", "space_group": "Pm-3m", "share_of_atoms": 0.333, "formation_energy_eV_per_atom": -0.127, "structure_is_from": "the Materials Project"}, {"formula": "Cu", "share_of_atoms": 0.167}], "energy_above_that_mixture_meV_per_atom": 62}, "structure": {"cell": {"a": 6.632}, "sites": [["Nb", "4a", 0, 0, 0], ["Co", "16e", 0.625, 0.625, 0.625], ["Cu", "4c", 0.25, 0.25, 0.25]], "relaxed_in": "r²SCAN", "before_relaxation": {"source": "a calculated one from the Alexandria database", "space_group": "F-43m", "cell": {"a": 6.632}, "sites": [["Nb", "4a", 0, 0, 0], ["Co", "16e", 0.6245, 0.6245, 0.6245], ["Cu", "4c", 0.25, 0.25, 0.25]]}}, "run_times": {"relaxation_and_ground_state": ["The learned potential PET-OMat, first guess at the structure, which DFT may not use (6 atoms): 8 s on 4 vCPUs (Intel Xeon).", "r²SCAN single point, 2 runs (6 atoms, spin-polarised): 26 s (5×5×5 k-mesh) and 67 s (9×9×9 k-mesh, light settings) on 4 vCPUs (Intel Xeon).", "r²SCAN relaxation (6 atoms, 8×8×8 k-mesh, spin-polarised, 5 steps): 36 s on 4 vCPUs (Intel Xeon).", "r²SCAN relaxation, 3 runs (spin-polarised): from 12 s (6 atoms, 8×8×8 k-mesh, 7 steps) to 35 s (12 atoms, 256 k-points, 7 steps) on 16 vCPUs, summing to 77 s.", "r²SCAN single point, 9 runs: from 11 s (6 atoms, 9×9×9 k-mesh, light settings) to 2.0 min (12 atoms, 432 k-points, spin-polarised, light settings) on 4 vCPUs (Intel Xeon), summing to 6.7 min.", "r²SCAN single point, 4 runs (12 atoms, spin-polarised): from 10 s to 41 s (both of those: 432 k-points, light settings) on 16 vCPUs, summing to 1.7 min.", "r²SCAN single point with band energies (6 atoms, 12×12×12 k-mesh, bands at 108 k-points, spin-polarised): 56 s on 4 vCPUs (Intel Xeon).", "Together these used 88 vCPU-minutes."]}}